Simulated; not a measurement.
{"formula": "GdZn", "space_group": "Pm-3m", "property": "orbital make-up of the electronic states", "method": {"name": "r²SCAN, with Löwdin's projections of the states", "program": "our DFT code", "known_error": "In our tests on 61 crystals, our DFT code and VASP agreed within 0.05 eV on a centre and 1 point on a share nine times in ten, but another choice of orbitals often changes a share by 10 to 60% of itself, and typically moves a centre by 0.1 eV, or by 0.3 for an early metal's d and 0.7 for a metal's p."}, "notes": ["Our DFT code projects the states on free atoms' orbitals, made orthogonal by Löwdin's method, and our own script averages over energy, so counts and shares are approximate.", "A shell's centre is the mean energy of the middle 80% of its filled states, over all its element's atoms, and its marks are the means around their 10% and 90% points. Its count includes its share of the bonds, so a formally empty shell has one too.", "In our tests against measurement (in arXiv:1505.05245 and arXiv:2007.11150), r²SCAN put the d states of Zn and Cd 1.6 to 3.2 eV too high.", "r²SCAN puts Gd's filled 4f states about 3 eV too high, and its empty ones too low.", "Energies are from the Fermi level, and states are counted down to −12 eV, or −17 for Gd 5d and Zn 3d. A shell may have gaps between its marks, so its centre is a mean and needn't be a level. Weight in a distant band can pull a mark far out, and the centre too.", "Densities of states are of both spins, and are converged to about 5%, except beside narrow peaks and in dips. Those at the Fermi level are averaged over about 0.1 eV, so beside a steep edge they take in its tail.", "The rest of the states lies in shells that aren't named, such as most elements' outer s, or in no orbital, as between the atoms. Most metals' empty p shells aren't projected on, so their neighbours' counts and shares take in part of that weight.", "The d shell of Gd is wide enough to take in part of the neighbours' states, so its weight in the filled states and at the Fermi level can be too high.", "These states are calculated without spin–orbit coupling, which would split Gd 4f.", "The remaining notes are on the crystal's structure and ground state.", "r²SCAN can choose the wrong magnetic order in a metal."], "values": {"filled_shells": {"Gd 5d": {"electrons_per_atom": 2.7, "centre_eV": -1.64, "lower_mark_eV": -4.6, "upper_mark_eV": -0.2}, "Gd 4f": {"electrons_per_atom": 7.0, "centre_eV": -5.37, "lower_mark_eV": -5.4, "upper_mark_eV": -5.3}, "Zn 3d": {"electrons_per_atom": 9.9, "centre_eV": -7.18, "lower_mark_eV": -7.3, "upper_mark_eV": -7.1}}, "states_at_the_fermi_level_per_eV_per_atom": 0.61, "mean_states_per_eV_per_atom_in_ranges_from_the_fermi_level": {"−1.5 to 0 eV": 0.74, "−0.3 to 0 eV": 0.82, "0 to 0.3 eV": 0.5, "0 to 1.5 eV": 0.68}, "shares_at_the_fermi_level_percent": {"Gd 5d": 70, "Gd 4f": 4, "Zn 3d": 1, "the rest": 25}, "states_at_the_fermi_level_per_eV_per_atom_of_its_element": {"Gd 5d": 0.86, "Gd 4f": 0.043, "Zn 3d": 0.008}}, "structure": {"cell": {"a": 3.584}, "sites": [["Gd", "1a", 0, 0, 0], ["Zn", "1b", 0.5, 0.5, 0.5]], "relaxed_in": "r²SCAN", "starting_structure": "a measured one from the Crystallography Open Database"}, "ground_state": {"method": "r²SCAN", "program": "our DFT code", "energy_above_hull_meV_per_atom": 0, "magnetic_order": "ferromagnetic"}, "notes_on_the_results": {"notes": ["Within 1.5 eV of the Fermi level the density of states, per eV and atom and averaged over about 0.1 eV, is highest (1.32) at the upper end of that range. Within 1.5 eV of the Fermi level it is lowest (0.42) at +0.40 eV."]}, "run_times": {"this_property": ["Our DFT code, r²SCAN single point with density of states (2 atoms, 10×10×10 k-mesh, 18×18×18 k-mesh for the density of states, spin-polarised): 13 s on 4 vCPUs (AMD EPYC)."]}}